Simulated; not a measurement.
{"material": "I4/mcm Nb₅Ge₃(110) on P6₃/mmc Cd(0001)", "family": "joints between two conductors", "design": {"substrate": "Cd", "film": "Nb5Ge3", "fit": 1}, "method": "One abrupt interface between two stoichiometric slabs in vacuum, at 0 K, with the film strained to the substrate. Indices are on the axes of each space group's standard setting. Each crystal was relaxed beforehand in r²SCAN+rVV10 in VASP. The learned potential PET-MAD ranked its faces and endings, and with D3 chose the arrangement, and but for magnetic metals and some other magnets set the film's thinning and inner displacements and each slab's far face, which DFT holds as they are. r²SCAN+rVV10 in our DFT code (PAW, 480 eV, dipole correction) relaxed up to 6 Å on each side of the interface, and the same atoms of each slab alone, for up to three pairs of endings. The values are those of the pair with the highest work of separation less the cost of its two cuts, which is the potential's less what the bare slabs gain in DFT.", "check_against_measurements": {"summary": "The works were compared with published values for 30 pairs. The 6 pairs of solid elements, whose values rest on estimated surface energies, were 0.27 J/m² off (root mean square), but the 24 of a metal on a carbide, nitride or boride, mostly measured as liquid drops and then raised by 28% (the median by which the solid metals' calculated surface energies exceed their liquids' measured surface tensions), were 1.3 J/m² too high on average, and their differences hardly beat predicting none (1.15 against 1.26 J/m²). The work functions of 41 faces, nearly all of elements, were 0.31 eV off, and 0.11 eV too low on average. Works between other compounds, and the distance, are unchecked. About a fifth of the library was added after this comparison: most of its magnets, ordered alloys and semimetals, every crystal of over 24 atoms, and those with Pr, Nd or a noble gas.", "properties": {"work of separation": {"bar": "missed, with an error in a change of 1.18 J/m², against a bar of 0.45 and 1.44 for predicting no change", "least_change_taken_as_resolved": "1.45 J/m²"}, "contact potential": {"bar": "missed, with an error in a change of 0.41 eV, against a bar of 0.30 and 0.82 for predicting no change", "least_change_taken_as_resolved": "0.45 eV"}}}, "warnings": ["Nothing tests how far the two crystals would react in time, or whether this interface could be grown. Other faces, endings or oxygen contents can give very different values."], "substrate": {"formula": "Cd", "space_group": "P6_3/mmc", "lattice_lengths_A": [2.981, 2.981, 5.549], "face": "(0001)", "cells_in_the_ending": 1, "outer_planes_before_relaxing": "Cd, Cd at 2.8 Å", "bare_work_function_eV": 3.78}, "film": {"formula": "Nb5Ge3", "space_group": "I4/mcm", "lattice_lengths_A": [10.162, 10.162, 5.123], "face": "(110)", "cells_in_the_ending": 1, "outer_planes_before_relaxing": "Nb₂Ge, Nb₂ at 1.1 Å, Nb₂Ge₂ at 2.5 Å", "on_the_relaxed_bare_face": "each element's outermost atom lies at a depth of 0.0 Å for Ge and 0.1 Å for Nb", "note": "The lattice lengths are the unstrained crystal's, and the bare levels the strained film's.", "bare_work_function_eV": 3.81}, "fit": "1 cell of Nb₅Ge₃(110) on 5 of Cd(0001), with [001] along [1-100], in 38.5 Å² and 57 atoms; the film is strained by +3.7% and +0.8% in the plane and −1.2% along its normal", "values": {"work_of_separation_J_per_m2": 2.18, "shortest_distance_across_A": 2.85, "contact_potential_eV": 0.02}, "standard_errors": {}, "definitions": {"work_of_separation_J_per_m2": "The energy to part the interface into two relaxed slabs, with the film still strained.", "shortest_distance_across_A": "The shortest distance between an atom of the substrate and one of the film.", "contact_potential_eV": "The film's work function less the substrate's, on the bare faces that join."}, "search": ["the learned potential PET-MAD, with D3's dispersion, relaxed 30 placings of 3 pairs of endings, and has a work of separation of 2.43 J/m² for this one", "Cd ends, before relaxing and in one cell of its face, in Cd, Cd at 2.8 Å", "Nb₅Ge₃ ends, before relaxing and in one cell of its face, in Nb₂Ge, Nb₂ at 1.1 Å, Nb₂Ge₂ at 2.5 Å"], "other_endings": ["in the same DFT with Nb₅Ge₃ ending in Ge, Nb₂Ge at 1.1 Å, Nb₂ at 2.1 Å (the cut goes through a plane of Ge₂, and leaves it partly filled, with Ge), which ranks 0.28 J/m² behind: contact potential +0.75 eV and work of separation 1.90 J/m², with a bare work function of 4.53 eV for Nb₅Ge₃ and Ge–Cd nearest across (its joined cell's furthest atom, of Cd, moved 1.08 Å)", "in the same DFT with Nb₅Ge₃ ending in Ge₂, Nb₂Ge at 1.1 Å, Nb₂ at 2.1 Å, which ranks 0.77 J/m² behind: contact potential +1.07 eV and work of separation 1.42 J/m², with a bare work function of 4.85 eV for Nb₅Ge₃ and Ge–Cd nearest across (its joined cell's furthest atom, of Cd, moved 0.63 Å)"], "bonding": "shortest distance across 2.85 Å (Nb–Cd, the film's atom first); contacts within 1.17 times their covalent radii and 0.7 Å of both atoms' shortest: Nb–Cd 31.2 per nm² at 2.85–3.45 Å, Ge–Cd 5.2 per nm² at 3.01–3.04 Å", "structure": {"cell_A": [[0.0, 5.163, 0.0], [-7.452, -2.582, 0.0], [0.0, 0.0, 40.32]], "symbols": "Cd Cd Cd Cd Cd Cd Cd Cd Cd Cd Cd Cd Cd Cd Cd Cd Cd Cd Cd Cd Cd Cd Cd Cd Cd Ge Ge Nb Nb Ge Nb Nb Nb Nb Ge Ge Nb Nb Ge Nb Nb Ge Ge Nb Nb Ge Nb Nb Nb Nb Ge Ge Nb Nb Ge Nb Nb", "substrate_atoms": 25, "positions_from_the_learned_potential_A": [[-4.48, 0.86, 7.13], [-5.96, 1.72, 9.94], [-4.47, 0.86, 12.66], [-5.96, 1.7, 15.29], [-4.51, 0.82, 17.92], [-1.5, 0.86, 7.13], [-2.98, 1.72, 9.94], [-1.49, 0.86, 12.66], [-2.94, 1.76, 15.58], [-1.86, 0.24, 18.59], [-2.99, 3.44, 7.13], [-4.47, -0.86, 9.94], [-2.98, 3.44, 12.66], [-4.42, -0.85, 15.23], [-2.61, 2.82, 18.61], [-5.97, -1.72, 7.13], [-0.0, 1.72, 9.94], [-5.96, -1.72, 12.66], [-0.06, 1.73, 15.21], [-5.97, -1.71, 17.63], [-0.0, 3.44, 7.13], [-1.49, 4.3, 9.94], [-0.0, 3.44, 12.66], [-1.53, 4.34, 15.58], [-7.42, 0.81, 17.9], [-2.24, 2.74, 33.18], [-2.24, 0.16, 33.19], [-0.05, 4.03, 32.19], [-4.43, 1.44, 32.19], [-5.97, -1.14, 32.15], [-3.39, -1.14, 31.09], [-1.09, 1.44, 31.09], [-5.97, 2.73, 29.73], [-5.97, 0.15, 29.73], [-0.98, 4.02, 29.7], [-3.5, 1.44, 29.7], [-1.12, 1.44, 28.27], [-3.36, -1.14, 28.27], [-5.97, -1.14, 27.35], [-4.44, 1.44, 27.19], [-0.04, 4.03, 27.18], [-2.24, 0.16, 26.16], [-2.24, 2.74, 26.16], [-0.04, 1.44, 25.15], [-4.45, -1.14, 25.15], [-5.97, 1.44, 25.0], [-3.38, 1.45, 24.03], [-1.11, 4.02, 24.03], [-5.97, 0.15, 22.63], [-5.96, 2.76, 22.67], [-1.01, 1.43, 22.63], [-3.47, -1.14, 22.63], [-1.15, 4.02, 21.15], [-3.33, 1.44, 21.15], [-5.97, 1.52, 20.3], [-4.57, -1.07, 20.23], [-7.36, -1.06, 20.23]], "relaxed_positions_A": [[-4.48, 0.86, 7.13], [-5.96, 1.72, 9.94], [-4.47, 0.86, 12.66], [-5.97, 1.7, 15.39], [-4.48, 0.75, 17.98], [-1.5, 0.86, 7.13], [-2.98, 1.72, 9.94], [-1.49, 0.86, 12.66], [-2.96, 1.74, 15.61], [-1.82, 0.24, 18.81], [-2.99, 3.44, 7.13], [-4.47, -0.86, 9.94], [-2.98, 3.44, 12.66], [-4.44, -0.87, 15.23], [-2.65, 2.83, 18.73], [-5.97, -1.72, 7.13], [-0.0, 1.72, 9.94], [-5.96, -1.72, 12.66], [-0.05, 1.71, 15.24], [-5.96, -1.8, 17.82], [-0.0, 3.44, 7.13], [-1.49, 4.3, 9.94], [0.0, 3.44, 12.66], [-1.55, 4.33, 15.65], [-7.43, 0.75, 17.96], [-2.21, 2.8, 33.36], [-2.22, 0.22, 33.37], [-0.02, 4.09, 32.37], [-4.41, 1.51, 32.37], [-5.94, -1.07, 32.33], [-3.37, -1.08, 31.27], [-1.07, 1.5, 31.27], [-5.94, 2.79, 29.91], [-5.94, 0.22, 29.91], [-0.96, 4.09, 29.88], [-3.48, 1.5, 29.88], [-1.1, 1.5, 28.45], [-3.34, -1.08, 28.45], [-5.94, -1.08, 27.53], [-4.42, 1.5, 27.37], [-0.02, 4.09, 27.36], [-2.22, 0.22, 26.34], [-2.22, 2.8, 26.34], [-0.04, 1.52, 25.32], [-4.4, -1.08, 25.32], [-5.94, 1.51, 25.18], [-3.33, 1.51, 24.2], [-1.1, 4.09, 24.2], [-5.95, 0.22, 22.84], [-5.94, 2.82, 22.85], [-0.96, 1.49, 22.78], [-3.48, -1.08, 22.78], [-1.08, 4.04, 21.35], [-3.35, 1.52, 21.34], [-5.95, 1.57, 20.48], [-4.57, -1.02, 20.39], [-7.33, -0.97, 20.39]], "largest_force_eV_per_A": 0.033}, "run_times": ["structure search with the learned potential PET-MAD and D3 (57 atoms): 151 s on 16 vCPUs (Intel Xeon).", "r²SCAN+rVV10 relaxation of a slab in our DFT code, 7 runs (25 to 57 atoms): 21 to 179 s each on 16 vCPUs (AMD EPYC, Intel Xeon).", "r²SCAN+rVV10 single point of a slab in our DFT code, 7 runs (25 to 57 atoms): 44 to 295 s each on 16 vCPUs (Intel Xeon)."]}